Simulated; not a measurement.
{"material": "amorphous Si₅₈Al₃₂B₁₀ oxide", "nominal_atomic_percent": {"Al": 11.47, "B": 3.58, "O": 64.16, "Si": 20.79}, "how_its_cells_were_made": "The learned potential PET-MAD-S 1.6 cooled 6 melts of about 101 atoms (starting temperature 4300 to 4500 K) at 120 K/ps, with its pressure corrected to DFT's, to 45% of their starting temperature, and then to 300 K in a few ps. VASP, in r²SCAN+rVV10 without spin, then relaxed each glass's atoms and volume at 0 K. Springs kept the hot anions from pairing. So fast a quench leaves more disorder than a real glass has, and the composition may really crystallise or unmix.", "cell": "Number 6 of 6. One cell's values scatter about the glass's.", "atoms_in_the_cell": {"Al": 12, "B": 4, "O": 66, "Si": 21}, "structure": {"method": "A learned potential's quench, last relaxed in r²SCAN+rVV10 by our DFT code.", "cubic_cell_side_angstrom": 11.325, "positions_angstrom": {"Al": [[4.54, 1.71, 7.37], [3.32, 0.39, 4.96], [7.68, 2.19, 7.03], [1.17, 8.2, 11.18], [0.64, 9.58, 8.51], [10.63, 7.03, 7.34], [10.84, 8.75, 4.82], [4.8, 7.65, 2.53], [7.52, 6.12, 2.36], [2.63, 8.11, 7.76], [10.58, 10.62, 10.9], [5.82, 10.73, 3.19]], "B": [[5.85, 1.56, 4.86], [0.03, 2.32, 5.82], [3.04, 10.9, 7.6], [9.06, 8.23, 2.4]], "O": [[2.47, 4.89, 9.09], [6.67, 3.7, 10.48], [9.18, 0.14, 3.35], [1.82, 3.17, 2.47], [2.5, 11.19, 6.39], [4.32, 10.28, 4.46], [6.12, 2.31, 8.1], [9.32, 6.85, 2.18], [7.32, 8.14, 6.15], [2.34, 0.9, 3.68], [3.08, 8.21, 3.48], [8.64, 0.73, 7.18], [5.24, 9.34, 2.09], [6.61, 9.14, 10.91], [7.11, 10.01, 4.18], [3.97, 6.88, 8.32], [4.09, 0.21, 8.13], [3.36, 8.34, 6.2], [8.3, 8.93, 1.61], [5.74, 1.07, 3.61], [1.88, 8.82, 1.33], [1.61, 2.39, 9.33], [11.21, 1.5, 2.62], [2.45, 9.81, 8.31], [0.85, 7.93, 7.83], [4.65, 1.41, 5.63], [11.23, 7.1, 0.35], [10.38, 3.2, 9.33], [9.25, 7.93, 7.97], [3.33, 2.95, 7.4], [7.19, 0.34, 10.44], [11.19, 4.89, 1.86], [9.1, 9.94, 10.36], [0.54, 7.21, 2.91], [2.28, 7.45, 10.02], [9.62, 10.12, 5.54], [7.37, 4.63, 1.57], [6.66, 7.18, 8.45], [0.45, 9.48, 10.23], [11.07, 0.8, 10.25], [0.8, 2.76, 4.79], [11.12, 3.13, 6.86], [6.61, 2.07, 1.12], [2.28, 4.87, 0.66], [5.26, 7.85, 4.35], [0.42, 3.0, 0.21], [9.01, 1.11, 0.99], [4.29, 5.9, 10.83], [6.92, 2.09, 5.46], [7.3, 9.69, 8.43], [4.2, 3.0, 9.78], [10.86, 1.04, 5.73], [5.62, 6.18, 6.23], [10.9, 10.6, 7.7], [10.74, 7.32, 5.66], [5.5, 4.81, 8.43], [6.43, 7.37, 1.68], [9.47, 8.81, 3.59], [4.0, 6.21, 2.13], [7.31, 6.34, 4.07], [10.5, 5.43, 7.91], [0.87, 9.45, 3.98], [10.73, 10.55, 1.33], [4.84, 3.93, 1.13], [8.57, 3.59, 7.45], [6.84, 10.87, 1.58]], "Si": [[5.68, 3.44, 9.26], [6.4, 3.62, 0.78], [10.1, 0.5, 2.06], [1.08, 3.96, 1.29], [3.9, 8.74, 4.8], [5.5, 6.27, 7.84], [7.45, 0.79, 0.67], [1.55, 8.51, 2.85], [7.57, 10.13, 9.98], [0.17, 2.32, 10.09], [6.69, 9.08, 1.19], [1.21, 2.0, 3.41], [7.72, 8.25, 7.76], [9.99, 0.06, 6.67], [6.5, 7.1, 5.22], [10.1, 3.89, 7.88], [8.67, 10.22, 4.17], [2.83, 3.31, 8.88], [10.97, 6.46, 1.77], [3.19, 6.19, 9.7], [3.86, 5.19, 0.92]]}}, "density": {"method": "The volume that VASP's r²SCAN+rVV10 gave after the learned potential's quench.", "known_error": "It was 4% from the measured density (root mean square) in 45 oxide glasses and dense films.", "g_per_cm3": 2.3}, "thermal_conductivity": {"method": "Calculated by the harmonic theory of Allen and Feldman, in r²SCAN+rVV10 without spin, by our plane-wave PAW DFT code. That relaxed the cell's atoms again at its volume, to 0.003 eV/Å, and found its force constants by perturbation theory, at 500 eV and Γ. They were interpolated to 4×4×4 wavevectors, with the long-ranged forces of the Born charges. A mode's diffusivity sums its couplings to the others by the heat flux, and we gave that sum's delta function a Gaussian's standard deviation of 1.5 meV, which is four spacings of the lower half of the modes. The modes have Bose–Einstein statistics, and the structure is frozen at every temperature. Anharmonicity, the long free paths of sound waves, any electrons' heat and a film's interfaces are left out.", "known_error": "It usually reads low, and it failed its check on films. For about 55 bulk oxide glasses at room temperature, it gave a median 0.8 of the measured value, and 0.65 to 1.1 for eight in ten. About a quarter of those were measured as diffusivities, which we multiplied by our own heat capacities. For 19 oxide and nitride films the median was 0.8 too, but that range was 0.5 to 1.6, and it predicted the changes between one laboratory's films no better than assuming none. In–Zn and In–Ga–Zn oxides read 0.45 to 0.75, and no oxide of Hf or Zr could be checked. Other temperatures are nearly unchecked, and the cold values can be much lower still, as Si₃N₄'s was at 100 K.", "at_300_k_w_per_m_k": 0.888, "along_x_y_and_z_at_300_k_w_per_m_k": [0.808, 0.903, 0.953], "by_temperature_w_per_m_k": {"100 K": 0.429, "150 K": 0.602, "200 K": 0.727, "250 K": 0.819, "300 K": 0.888, "400 K": 0.981, "500 K": 1.04, "600 K": 1.08}}, "dielectric_response": {"method": "Perturbation theory in r²SCAN+rVV10 by our DFT code, on a shifted 2×2×2 mesh, with the ions' part from the harmonic modes at Γ. One soft mode can dominate that part in a cell.", "known_error": "These weren't themselves checked against measurements. In 356 oxide cells both constants were a median 2% above those of a method in VASP, whose static constant erred by about 25% against measured oxides. That one was 1.6 to 1.8 times too high for five of nine films with much La or Zr, and only 0.4 to 0.6 of the four highest measured constants, those of Nb₂O₅, SrTa₂O₆, LaLuO₃ and a bismuth borate.", "electronic_dielectric_constant": 2.23, "static_dielectric_constant": 4.63, "mean_born_charges_e": {"Al": 2.67, "B": 2.08, "O": -1.62, "Si": 3.18}}, "run_times": ["r²SCAN+rVV10 relaxation, perturbation theory with a field and Allen–Feldman sums in our DFT code (103 atoms): 365 s on 16 vCPUs (AMD EPYC)."]}